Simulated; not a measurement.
{"material": "amorphous Ge₄₉As₁₁Se₃₁Te₉", "family": "selector and phase-change alloys", "design": {"base": "Ge", "second": "Te", "second_percent": 9, "third": "As", "third_percent": 11, "fourth": "Se", "fourth_percent": 31}, "nominal_atomic_percent": {"As": 11.0, "Ge": 49.0, "Se": 31.0, "Te": 9.0}, "method": "One cell of this glass, which learned potentials quenched from the melt and DFT then relaxed. One cell's values scatter about the glass's. The melts were cooled under a load, which was chosen to bring six trial glasses near their measured densities. So fast a quench leaves more disorder than a real glass has, and the composition may really crystallise or unmix. VASP then calculated the cells in r²SCAN+rVV10 at one k-point, without spin. A cell counts as relaxed if no force is over 0.15 eV/Å. A learned potential proposes how the ions follow a strain or a field, and directions in which it slides are pinned. That can leave one cell's modulus a fifth too high. The moduli are Voigt's averages, an upper bound. Neighbours are counted within 0.4 Å of the sum of their covalent radii but not across four-membered rings, and their means are over the atoms. The mean bond length averages each kind of bond's median. The formation energy is from the elements' crystals and molecules, whose runs had their own cutoff and k-meshes, with no correction. The electrons' responses are plain r²SCAN's. The spectrum is of independent electrons on a finer mesh, with the empty bands raised by HSE06's shift. Tauc's line is fitted where α is 100,000 to 400,000 per cm. The index is at 1550 nm, from that spectrum alone. The index leaves out the defects' absorption, below the Tauc gap or under 0.25 eV in r²SCAN. A nearly gapless cell's index can be a fifth from the others'.", "check_against_measurements": {"summary": "Against measurements on chalcogenide films and glasses, this method's mean error, and its root-mean-square error in a change, were: density 3% low and 4% (32 cases, and 1 with no value); Young's modulus 14% low and 20% (32 cases); index 7% high and 11% (18 cases); dielectric constant κ 4% high and 24% (8 cases, and 2 with no value); Tauc gap 22% low and 29% (27 cases). Over amorphous materials of all sorts, they were 1% high and 2% for 50 bond lengths, and 1% high and 13% for 53 coordination numbers. Between like materials the Tauc gap did no better than predicting no change. There were too few cases to judge dielectric constant κ. No formation energy or thermal conductivity was compared.", "properties": {"density": {"bar": "met", "least_change_taken_as_resolved": "10%"}, "Young's modulus": {"bar": "missed, with an error in a change of 20%, against a bar of 13% and 44% for predicting no change", "least_change_taken_as_resolved": "22%"}, "refractive index": {"bar": "missed, with an error in a change of 11%, against a bar of 3.5% and 22% for predicting no change", "least_change_taken_as_resolved": "13%"}, "mean bond length": {"bar": "missed, with an error in a change of 2.7% among films, against a bar of 2% and 22% for predicting no change", "least_change_taken_as_resolved": "4%"}, "mean coordination number": {"bar": "missed, with an error in a change of 13% (15% among films), against a bar of 10% and 69% for predicting no change", "least_change_taken_as_resolved": "17%"}}, "failed": {"Tauc gap, between like materials": "an error in a change of 29%, against a bar of 9% and 24% for predicting no change"}}, "atoms_in_the_cell": {"As": 10, "Ge": 48, "Se": 31, "Te": 9}, "density_g_per_cm3": 4.888, "youngs_modulus_gpa": 36.068, "mean_coordination": 3.102, "mean_bond_length_angstrom": 2.504, "formation_energy_ev_per_atom": -0.027, "static_dielectric_constant": 24.676, "refractive_index": 3.932, "tauc_gap_ev": 0.49, "bulk_modulus_gpa": 24.976, "shear_modulus_gpa": 14.32, "electronic_dielectric_constant": 15.863, "hse06_gap_between_levels_at_gamma_ev": 0.584, "failures": [], "structure_from_the_learned_potential": {"cubic_cell_side_angstrom": 13.828, "positions_angstrom": {"As": [[2.819, 4.049, 1.264], [1.692, 2.323, 12.143], [7.015, 12.27, 0.508], [0.365, 10.829, 11.021], [9.845, 0.238, 2.037], [11.723, 1.823, 2.485], [0.412, 3.596, 1.634], [8.9, 0.438, 11.738], [7.1, 12.532, 11.862], [10.641, 11.299, 3.824]], "Ge": [[8.169, 1.15, 3.599], [1.797, 9.612, 6.651], [7.094, 1.861, 10.757], [0.835, 1.185, 0.473], [4.182, 1.491, 13.312], [13.524, 13.22, 10.991], [11.612, 5.843, 8.943], [11.467, 9.746, 13.823], [13.548, 2.396, 8.133], [0.523, 4.419, 11.67], [5.507, 11.207, 8.618], [10.966, 3.226, 4.389], [5.153, 0.193, 4.632], [3.349, 13.63, 9.867], [5.235, 0.383, 11.386], [7.147, 4.36, 10.927], [12.878, 11.648, 0.684], [12.897, 0.331, 4.111], [12.766, 5.012, 13.711], [11.282, 9.764, 5.716], [6.346, 0.839, 0.553], [4.705, 11.548, 0.36], [5.242, 1.559, 7.065], [12.306, 10.042, 8.009], [1.224, 1.127, 10.052], [12.996, 11.871, 3.199], [11.452, 2.342, 6.672], [8.212, 9.251, 7.596], [7.681, 6.104, 1.086], [0.863, 3.009, 5.949], [6.74, 5.816, 8.77], [5.603, 7.3, 12.29], [3.593, 5.407, 3.201], [2.703, 11.271, 10.414], [9.456, 2.904, 8.042], [13.342, 8.419, 12.631], [2.971, 4.076, 6.902], [0.173, 4.487, 3.991], [0.588, 7.261, 6.733], [4.503, 8.764, 5.625], [4.089, 10.467, 2.509], [10.836, 11.123, 9.685], [5.403, 6.799, 2.19], [9.522, 4.495, 11.589], [2.337, 6.145, 0.057], [5.198, 6.558, 6.802], [0.913, 10.431, 4.351], [8.708, 1.39, 0.141]], "Se": [[6.32, 10.305, 6.402], [3.958, 2.918, 8.735], [13.079, 8.524, 4.7], [0.156, 7.02, 0.783], [7.458, 8.183, 13.612], [11.799, 5.422, 4.027], [4.018, 7.799, 0.469], [10.689, 3.006, 10.112], [0.064, 4.613, 9.221], [12.594, 13.746, 13.274], [1.321, 0.997, 4.708], [0.378, 11.409, 7.708], [3.085, 13.306, 0.438], [11.453, 0.039, 6.025], [7.493, 8.043, 9.505], [4.061, 13.152, 7.61], [5.971, 1.776, 2.735], [3.456, 9.685, 8.716], [1.644, 6.396, 4.098], [8.601, 3.362, 4.359], [8.627, 5.051, 7.443], [9.58, 8.08, 6.046], [0.978, 10.558, 13.406], [2.012, 9.347, 2.492], [3.011, 6.291, 7.869], [3.731, 12.002, 4.226], [8.93, 11.427, 8.247], [5.802, 8.877, 3.427], [7.463, 13.212, 4.984], [11.607, 13.368, 9.61], [13.185, 8.0, 8.86]], "Te": [[5.969, 4.586, 13.263], [10.958, 6.646, 11.437], [2.438, 6.2, 11.341], [10.015, 3.615, 0.171], [4.543, 10.199, 11.946], [9.75, 10.442, 11.966], [7.651, 0.984, 8.362], [9.993, 9.349, 2.137], [5.054, 4.333, 5.179]]}}, "structure_relaxed_by_dft": {"cubic_cell_side_angstrom": 13.857, "positions_angstrom": {"As": [[2.786, 4.017, 1.162], [1.723, 2.384, 12.23], [7.037, 12.292, 0.565], [0.411, 10.861, 11.099], [9.832, 0.308, 2.096], [11.744, 1.844, 2.45], [0.363, 3.613, 1.556], [8.991, 0.342, 11.779], [7.178, 12.446, 11.938], [10.645, 11.376, 3.847]], "Ge": [[8.103, 1.298, 3.583], [1.905, 9.596, 6.608], [7.173, 1.773, 10.814], [0.855, 1.192, 0.515], [4.24, 1.448, 13.273], [13.676, 13.286, 11.024], [11.711, 5.958, 8.83], [11.531, 9.79, 0.021], [13.41, 2.313, 8.2], [0.348, 4.349, 11.751], [5.565, 11.218, 8.647], [10.919, 3.321, 4.292], [4.945, 0.371, 4.545], [3.44, 13.613, 9.924], [5.317, 0.263, 11.412], [7.185, 4.291, 11.013], [12.924, 11.721, 0.698], [12.836, 0.364, 4.138], [12.722, 5.114, 13.796], [11.303, 9.761, 5.742], [6.398, 0.847, 0.527], [4.715, 11.582, 0.34], [5.419, 1.512, 7.088], [12.43, 10.005, 8.0], [1.374, 1.184, 10.078], [13.018, 11.927, 3.232], [11.387, 2.54, 6.59], [8.246, 9.19, 7.644], [7.716, 6.044, 1.183], [0.715, 2.991, 6.004], [6.407, 5.901, 9.071], [5.699, 7.092, 12.343], [3.592, 5.321, 3.148], [2.77, 11.251, 10.45], [9.363, 3.024, 8.011], [13.453, 8.45, 12.721], [2.952, 3.976, 6.875], [0.167, 4.474, 3.968], [0.711, 7.245, 6.709], [4.489, 8.799, 5.653], [4.116, 10.508, 2.511], [10.967, 11.105, 9.687], [5.398, 6.755, 2.223], [9.583, 4.516, 11.57], [2.27, 6.229, 0.174], [5.21, 6.586, 6.798], [0.902, 10.424, 4.349], [8.764, 1.435, 0.11]], "Se": [[6.371, 10.306, 6.408], [4.11, 2.91, 8.688], [13.107, 8.555, 4.661], [0.085, 7.116, 0.922], [7.606, 8.011, 13.571], [11.854, 5.502, 3.991], [4.1, 7.786, 0.438], [10.657, 2.971, 10.062], [0.003, 4.559, 9.257], [12.677, 13.833, 13.298], [1.227, 0.957, 4.81], [0.459, 11.404, 7.644], [3.097, 13.335, 0.467], [11.295, 0.188, 5.991], [7.468, 8.162, 9.603], [4.134, 13.165, 7.633], [5.941, 1.919, 2.641], [3.519, 9.653, 8.746], [1.674, 6.361, 4.055], [8.572, 3.57, 4.162], [8.184, 5.01, 7.544], [9.7, 7.983, 6.176], [1.025, 10.621, 13.463], [2.062, 9.328, 2.498], [2.953, 6.176, 7.841], [3.72, 12.04, 4.238], [9.08, 11.374, 8.187], [5.769, 8.842, 3.471], [7.288, 13.41, 4.959], [11.785, 13.355, 9.568], [13.386, 7.994, 8.887]], "Te": [[6.012, 4.489, 13.396], [10.946, 6.717, 11.332], [2.211, 6.249, 11.471], [10.099, 3.681, 0.164], [4.586, 10.146, 11.989], [9.848, 10.545, 12.003], [7.772, 0.902, 8.407], [9.883, 9.576, 2.083], [5.012, 4.314, 5.164]]}}, "run_times": ["melt and quench on a learned NEP in LAMMPS, and an anneal on PET-MAD-S 1.6, 6 runs (96 to 102 atoms): 783 to 1,378 s each on 4 vCPUs (AMD EPYC, Intel Xeon).", "r²SCAN+rVV10 relaxation in VASP, 6 runs (96 to 102 atoms): 295 to 1,997 s each on 16 vCPUs (AMD EPYC, Intel Xeon).", "r²SCAN response to a field in VASP, 3 runs (96 to 102 atoms): 1,719 to 2,413 s each on 16 vCPUs (AMD EPYC, Intel Xeon).", "r²SCAN+rVV10 force constants in VASP, 3 runs (96 to 102 atoms): 546 to 722 s each on 16 vCPUs (AMD EPYC).", "r²SCAN+rVV10 elastic constants in VASP, 6 runs (96 to 102 atoms): 624 to 1,322 s each on 16 vCPUs (AMD EPYC, Intel Xeon).", "HSE06 levels in VASP, 4 runs (96 to 102 atoms): 160 to 242 s each on 16 vCPUs (AMD EPYC, Intel Xeon).", "r²SCAN optical spectrum in VASP, 4 runs (96 to 102 atoms): 360 to 828 s each on 16 vCPUs (AMD EPYC).", "r²SCAN response to a field in VASP, with no result: 113 s on 16 vCPUs (AMD EPYC)."]}